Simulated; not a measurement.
{"formula": "ScRhAl2", "space_group": "Cmcm", "property": "orbital make-up of the electronic states", "method": {"name": "r²SCAN, with Löwdin's projections of the states", "program": "our DFT code", "known_error": "In our tests on 61 crystals, our DFT code and VASP agreed within 0.05 eV on a centre and 1 point on a share nine times in ten, but another choice of orbitals often changes a share by 10 to 60% of itself, and typically moves a centre by 0.1 eV, or by 0.3 for an early metal's d and 0.7 for a metal's p."}, "notes": ["Our DFT code projects the states on free atoms' orbitals, made orthogonal by Löwdin's method, and our own script averages over energy, so counts and shares are approximate.", "A shell's centre is the mean energy of the middle 80% of its filled states, over all its element's atoms, and its marks are the means around their 10% and 90% points. Its count includes its share of the bonds, so a formally empty shell has one too.", "Energies are from the Fermi level, and states are counted down to −12 eV, or −17 for Sc 3d and Al 3p. A shell may have gaps between its marks, so its centre is a mean and needn't be a level. Weight in a distant band can pull a mark far out, and the centre too.", "Densities of states are of both spins, and are converged to about 5%, except beside narrow peaks and in dips. Those at the Fermi level are averaged over about 0.1 eV, so beside a steep edge they take in its tail.", "The rest of the states lies in shells that aren't named, such as most elements' outer s, or in no orbital, as between the atoms. Most metals' empty p shells aren't projected on, so their neighbours' counts and shares take in part of that weight.", "The d shell of Sc is wide enough to take in part of the neighbours' states, so its weight in the filled states and at the Fermi level can be too high."], "values": {"filled_shells": {"Sc 3d": {"electrons_per_atom": 1.7, "centre_eV": -2.08, "lower_mark_eV": -5.2, "upper_mark_eV": -0.2}, "Rh 4d": {"electrons_per_atom": 8.5, "centre_eV": -2.95, "lower_mark_eV": -4.6, "upper_mark_eV": -1.4}, "Al 3p": {"electrons_per_atom": 2.3, "centre_eV": -3.06, "lower_mark_eV": -6.5, "upper_mark_eV": -0.5}}, "states_at_the_fermi_level_per_eV_per_atom": 0.58, "mean_states_per_eV_per_atom_in_ranges_from_the_fermi_level": {"−1.5 to 0 eV": 0.56, "−0.3 to 0 eV": 0.55, "0 to 0.3 eV": 0.58, "0 to 1.5 eV": 0.45}, "shares_at_the_fermi_level_percent": {"Sc 3d": 37, "Al 3p": 36, "Rh 4d": 15, "the rest": 12}, "states_at_the_fermi_level_per_eV_per_atom_of_its_element": {"Sc 3d": 0.87, "Rh 4d": 0.34, "Al 3p": 0.42}}, "structure": {"cell": {"a": 4.134, "b": 9.485, "c": 6.938}, "sites": [["Sc", "4c", 0, 0.0686, 0.25], ["Rh", "4c", 0, 0.7899, 0.25], ["Al", "8f", 0, 0.3544, 0.0528]], "relaxed_in": "r²SCAN", "starting_structure": "a calculated one from the Alexandria database"}, "ground_state": {"method": "r²SCAN", "program": "our DFT code", "energy_above_hull_meV_per_atom": 52, "magnetic_order": "none"}, "notes_on_the_results": {"notes": ["Within 1.5 eV of the Fermi level the density of states, per eV and atom and averaged over about 0.1 eV, is highest (0.97) at the upper end of that range. Within 1.5 eV of the Fermi level it is lowest (0.26) at +0.85 eV."]}, "run_times": {"this_property": ["Our DFT code, r²SCAN single point with density of states (8 atoms, 405 k-points, 2,890-point k-mesh for the density of states): 22 s on 16 vCPUs (Intel Xeon)."]}}